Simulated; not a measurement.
{"material": "amorphous Sc₀.₈Hf₀.₂O₁.₃₇N₀.₁₅ on GaN", "family": "amorphous insulators on GaN and silicon carbide", "design": {"channel": "GaN", "host": "Sc", "guest": "Hf", "share": 0.2, "nitrogen": 0.1}, "what": "one cell of amorphous Sc₀.₈Hf₀.₂O₁.₃₇N₀.₁₅", "formula": "Hf8Sc32N6O55", "method": "Quenched from the melt with the learned potential PET-MAD, which also gave the vibrations, and relaxed with its cell in r²SCAN (our DFT code). The gap with vibrations is from one snapshot, so its difference from the gap at rest is noisy. A gap is at Γ. It passes over one filled level for every 20 anions, and up to as many empty ones that are spread over fewer than ten atoms. The optical permittivity is from r²SCAN in VASP.", "check_against_measurements": {"summary": "Barriers for holes were compared with 18 photoemission values from three groups, mostly of simple oxides on GaN. A change of insulator within one group's values was 0.63 eV off, against 1.03 eV for predicting no change, but among the metal oxides alone it was hardly better than predicting no change. Barriers for electrons failed the same check (1.6 eV off, no better than no change), and oxynitrides, the interface's own dipole and the other properties are unchecked.", "properties": {"barrier for holes": {"bar": "missed, with an error in a change of 0.63 eV, where 0.5 was allowed and predicting no change gives 1.03", "least_change_taken_as_resolved": "0.65 eV"}}, "failed": {"barrier for electrons": "an error in a change of 1.63 eV, against a bar of 0.50 and 1.60 for predicting no change"}}, "known_limit": "Against 12 measured cases on GaN and SiC, ten of this method's conduction edges were within about 0.8 eV, as often high as low. MgO's was about 3 eV too low, and that of an oxide of Al and Ti 1.5 eV too high. So a change in the barrier for electrons between insulators was no better than predicting none.", "caveats": ["By our own rule, a cell is partly crystallised if its cations' strongest Bragg peak is over half a perfect crystal's. Glassy ones have 0.15 to 0.4 of it, and some lie between.", "The hybrid's gaps of these glasses can miss those of real films by about 2 eV either way. Silica's is 9.9 eV against a measured 8.9 (Afanas'ev and Stesmans, 2000), and MgO's barriers on GaN are 2.3 eV for holes and 0.1 for electrons, against a measured 1.2 and 2.8 (Supardan and colleagues, 2019)."], "quench_ps": 13.8, "partly_crystallised": false, "gap_ev": {"r2scan": 3.637, "hse06": 4.617, "dielectric_dependent_pbe0": 5.187, "dielectric_dependent_pbe0_with_vibrations": 4.924}, "cations": {"Hf": {"anions_around": 6.125, "median_bond_angstrom": 2.103}, "Sc": {"anions_around": 5.719, "median_bond_angstrom": 2.11}}, "largest_force_left_ev_angstrom": 0.027, "structure_from_learned_potential": {"lattice_angstrom": [[10.925, 0.0, 0.0], [0.0, 10.925, 0.0], [0.0, 0.0, 10.925]], "sites_fractional": [["O", 0.3338, 0.2828, 0.0872], ["O", 0.7559, 0.5449, 0.7563], ["O", 0.3069, 0.5586, 0.9555], ["O", 0.2817, 0.3456, 0.8119], ["Sc", 0.9499, 0.6215, 0.2797], ["O", 0.1524, 0.3708, 0.5223], ["O", 0.9596, 0.6152, 0.6138], ["O", 0.76, 0.2868, 0.8057], ["N", 0.4647, 0.8403, 0.9915], ["Hf", 0.4526, 0.9564, 0.8519], ["Sc", 0.5044, 0.2265, 0.0504], ["O", 0.1832, 0.0335, 0.1765], ["O", 0.4253, 0.7062, 0.4525], ["Hf", 0.7001, 0.1112, 0.8003], ["O", 0.5768, 0.2173, 0.6386], ["O", 0.0938, 0.136, 0.7874], ["Hf", 0.9402, 0.907, 0.8736], ["O", 0.3256, 0.1755, 0.6361], ["Sc", 0.4318, 0.5195, 0.4263], ["O", 0.6349, 0.3563, 0.0765], ["Sc", 0.473, 0.6575, 0.0022], ["Sc", 0.4387, 0.2488, 0.4986], ["Sc", 0.8056, 0.7103, 0.0596], ["Sc", 0.19, 0.7878, 0.7152], ["O", 0.4884, 0.6136, 0.1867], ["Sc", 0.4459, 0.7435, 0.6336], ["Sc", 0.9458, 0.2751, 0.8334], ["Sc", 0.5491, 0.7415, 0.3103], ["O", 0.005, 0.4809, 0.381], ["O", 0.3173, 0.0394, 0.9499], ["Sc", 0.1705, 0.2681, 0.6822], ["N", 0.646, 0.7291, 0.612], ["O", 0.5989, 0.2049, 0.4016], ["Sc", 0.2688, 0.0121, 0.5485], ["Hf", 0.0557, 0.879, 0.1573], ["O", 0.903, 0.2196, 0.1687], ["Hf", 0.693, 0.4382, 0.9007], ["Sc", 0.7363, 0.5942, 0.5233], ["Sc", 0.9589, 0.3812, 0.1055], ["Sc", 0.1546, 0.1041, 0.9601], ["O", 0.4902, 0.6572, 0.7996], ["Sc", 0.9467, 0.5839, 0.8035], ["N", 0.3495, 0.898, 0.6999], ["O", 0.0906, 0.9301, 0.9729], ["Sc", 0.4516, 0.2564, 0.7657], ["Sc", 0.8256, 0.0679, 0.1024], ["Sc", 0.7017, 0.9018, 0.5855], ["Sc", 0.9615, 0.0677, 0.5937], ["O", 0.5168, 0.4056, 0.8492], ["O", 0.1092, 0.0853, 0.4892], ["O", 0.8362, 0.5214, 0.1766], ["O", 0.8712, 0.9152, 0.4965], ["O", 0.4319, 0.4282, 0.5861], ["O", 0.262, 0.5804, 0.3496], ["O", 0.6944, 0.0211, 0.2145], ["O", 0.1226, 0.4851, 0.1296], ["N", 0.5347, 0.1368, 0.8878], ["O", 0.6131, 0.5535, 0.3822], ["O", 0.8735, 0.1667, 0.4341], ["O", 0.9574, 0.2532, 0.6399], ["Sc", 0.7893, 0.8908, 0.318], ["Hf", 0.1775, 0.4214, 0.3441], ["O", 0.1335, 0.2655, 0.2622], ["O", 0.0623, 0.7768, 0.3264], ["Sc", 0.67, 0.7043, 0.798], ["O", 0.3567, 0.3456, 0.3546], ["O", 0.9406, 0.9888, 0.2525], ["Sc", 0.3715, 0.5146, 0.7677], ["Sc", 0.3521, 0.9269, 0.1111], ["O", 0.0764, 0.2794, 0.9841], ["O", 0.3709, 0.0912, 0.4098], ["O", 0.6318, 0.9278, 0.7692], ["O", 0.2254, 0.7826, 0.1437], ["O", 0.4497, 0.0951, 0.1694], ["O", 0.7154, 0.7514, 0.2164], ["O", 0.8487, 0.6955, 0.4123], ["O", 0.0924, 0.6909, 0.8598], ["O", 0.288, 0.6438, 0.6709], ["O", 0.1857, 0.8305, 0.5203], ["Sc", 0.1583, 0.6504, 0.03], ["Sc", 0.9936, 0.7822, 0.5109], ["O", 0.7937, 0.4109, 0.5274], ["O", 0.4163, 0.8708, 0.2798], ["O", 0.877, 0.8894, 0.0622], ["N", 0.6599, 0.6041, 0.9935], ["Sc", 0.2962, 0.1766, 0.2458], ["O", 0.0113, 0.8919, 0.6969], ["Sc", 0.2289, 0.3885, 0.9935], ["Sc", 0.5407, 0.0384, 0.3189], ["Sc", 0.2628, 0.7615, 0.3531], ["Hf", 0.7317, 0.237, 0.5234], ["N", 0.8527, 0.0722, 0.9003], ["O", 0.8424, 0.7489, 0.8685], ["O", 0.8896, 0.4392, 0.9422], ["O", 0.9931, 0.7006, 0.1082], ["Hf", 0.9784, 0.4303, 0.5666], ["O", 0.6288, 0.9034, 0.4168], ["O", 0.7694, 0.0808, 0.6297], ["Sc", 0.6487, 0.5139, 0.1793], ["Sc", 0.0054, 0.1458, 0.3176], ["O", 0.0399, 0.4287, 0.7489]]}, "structure_after_r2scan": {"lattice_angstrom": [[11.052, -0.246, 0.023], [-0.246, 10.892, 0.199], [0.023, 0.199, 10.795]], "sites_fractional": [["O", 0.3162, 0.2687, 0.0687], ["O", 0.7553, 0.5477, 0.7488], ["O", 0.3125, 0.557, 0.9608], ["O", 0.2765, 0.3453, 0.8063], ["Sc", 0.9102, 0.6248, 0.3016], ["O", 0.15, 0.3967, 0.5197], ["O", 0.0341, 0.6401, 0.6377], ["O", 0.7587, 0.288, 0.8153], ["N", 0.4441, 0.8367, 0.9892], ["Hf", 0.4405, 0.9543, 0.8446], ["Sc", 0.4926, 0.2343, 0.03], ["O", 0.1888, 0.0343, 0.1727], ["O", 0.4336, 0.706, 0.4557], ["Hf", 0.6929, 0.1112, 0.797], ["O", 0.58, 0.2105, 0.6309], ["O", 0.0887, 0.1402, 0.7883], ["Hf", 0.9438, 0.9171, 0.8705], ["O", 0.3202, 0.178, 0.6271], ["Sc", 0.4238, 0.5165, 0.4382], ["O", 0.6281, 0.3561, 0.0785], ["Sc", 0.4751, 0.6581, 0.0045], ["Sc", 0.4439, 0.2406, 0.4862], ["Sc", 0.8166, 0.7024, 0.0605], ["Sc", 0.1847, 0.7555, 0.7064], ["O", 0.5003, 0.6225, 0.1907], ["Sc", 0.4503, 0.7478, 0.6383], ["Sc", 0.9455, 0.2707, 0.8289], ["Sc", 0.5655, 0.7394, 0.3216], ["O", 0.0016, 0.4732, 0.3588], ["O", 0.3139, 0.0376, 0.9419], ["Sc", 0.167, 0.2728, 0.6692], ["N", 0.6444, 0.7277, 0.6098], ["O", 0.6002, 0.2038, 0.3889], ["Sc", 0.2603, 0.0103, 0.5471], ["Hf", 0.0504, 0.8797, 0.1593], ["O", 0.8939, 0.2337, 0.1707], ["Hf", 0.695, 0.4385, 0.9054], ["Sc", 0.7099, 0.5666, 0.5525], ["Sc", 0.9538, 0.3961, 0.1109], ["Sc", 0.1631, 0.1141, 0.9629], ["O", 0.4965, 0.6567, 0.8041], ["Sc", 0.9574, 0.5891, 0.8121], ["N", 0.3416, 0.8913, 0.6917], ["O", 0.0869, 0.9398, 0.9755], ["Sc", 0.4506, 0.2598, 0.7498], ["Sc", 0.8309, 0.0759, 0.0939], ["Sc", 0.6979, 0.9041, 0.5817], ["Sc", 0.9596, 0.0713, 0.5923], ["O", 0.5155, 0.3953, 0.8595], ["O", 0.1046, 0.0878, 0.4835], ["O", 0.8236, 0.5183, 0.1795], ["O", 0.8625, 0.9072, 0.5007], ["O", 0.443, 0.4185, 0.5989], ["O", 0.2691, 0.5855, 0.3427], ["O", 0.6983, 0.0167, 0.2019], ["O", 0.1308, 0.4817, 0.1283], ["N", 0.528, 0.1352, 0.8769], ["O", 0.6036, 0.5413, 0.3916], ["O", 0.8647, 0.1497, 0.4277], ["O", 0.9673, 0.2582, 0.6265], ["Sc", 0.8042, 0.9045, 0.317], ["Hf", 0.1749, 0.4293, 0.3327], ["O", 0.1412, 0.2659, 0.2617], ["O", 0.9922, 0.7951, 0.3287], ["Sc", 0.6757, 0.7083, 0.7999], ["O", 0.3564, 0.3496, 0.3574], ["O", 0.9464, 0.0091, 0.2333], ["Sc", 0.3792, 0.5103, 0.7756], ["Sc", 0.3503, 0.9317, 0.1114], ["O", 0.0635, 0.2825, 0.9821], ["O", 0.3713, 0.0844, 0.4059], ["O", 0.6204, 0.9233, 0.7669], ["O", 0.2178, 0.7903, 0.1679], ["O", 0.4489, 0.1018, 0.162], ["O", 0.7486, 0.7359, 0.2504], ["O", 0.8714, 0.6274, 0.484], ["O", 0.1067, 0.6854, 0.8735], ["O", 0.3011, 0.6317, 0.6654], ["O", 0.1849, 0.8291, 0.4992], ["Sc", 0.1679, 0.653, 0.0474], ["Sc", 0.9935, 0.787, 0.52], ["O", 0.7969, 0.3997, 0.5315], ["O", 0.4336, 0.8696, 0.2733], ["O", 0.8752, 0.8847, 0.0632], ["N", 0.6622, 0.608, 0.9932], ["Sc", 0.2944, 0.1745, 0.2431], ["O", 0.0142, 0.9005, 0.6929], ["Sc", 0.2187, 0.3895, 0.9868], ["Sc", 0.5464, 0.037, 0.3053], ["Sc", 0.2869, 0.765, 0.3563], ["Hf", 0.7327, 0.2299, 0.5125], ["N", 0.8487, 0.0724, 0.8934], ["O", 0.8531, 0.7492, 0.8655], ["O", 0.8852, 0.4579, 0.9479], ["O", 0.9983, 0.6928, 0.1148], ["Hf", 0.9794, 0.4559, 0.5604], ["O", 0.635, 0.9075, 0.4101], ["O", 0.7699, 0.0811, 0.6305], ["Sc", 0.641, 0.5065, 0.1858], ["Sc", 0.0012, 0.1579, 0.3154], ["O", 0.0261, 0.4315, 0.7485]]}, "run_times": ["r²SCAN and HSE06 on the channel's crystal in our DFT code (4 atoms): 11 s on 16 vCPUs (Intel Xeon).", "melt, quench and vibrations of the glass with PET-MAD, 6 runs (101 atoms): 1,634 to 2,618 s each on 4 vCPUs (AMD EPYC).", "r²SCAN relaxation of the glass in our DFT code, 6 runs (101 atoms): 165 to 549 s each on 16 vCPUs (Intel Xeon).", "levels of the glass in our DFT code, once with HSE06 and twice with dielectric-dependent PBE0, 6 runs (101 atoms): 316 to 961 s each on 16 vCPUs (Intel Xeon).", "melt and quench of the insulator on the channel with PET-MAD, 10 runs (290 atoms): 712 to 1,581 s each on 16 vCPUs (AMD EPYC, Intel Xeon).", "r²SCAN relaxation of the stack in our DFT code, 10 runs (380 atoms): 387 to 1,246 s each on 16 vCPUs (Intel Xeon)."]}